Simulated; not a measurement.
{"formula": "RbKMg2Sb2", "space_group": "P4mm", "property": "band gap", "method": {"name": "HSE06, without phonons or spin–orbit coupling, but for the values that name the coupling", "program": "dft", "known_error": "In our tests on 150 semiconductors to which it gave 1 to 4 eV, HSE06 missed the measured gap by 0.3 eV on average, and was up to about 1 eV too narrow in ionic ones."}, "notes": ["The change that spin–orbit coupling makes to the gap is from HSE06 made self-consistent with it.", "In our tests on 16 gaps under 4 eV, HSE06 with the coupling was 0.2 eV narrower than measured on average, and it can be 1 eV narrower in an ionic crystal."], "structure": {"cell": {"a": 4.833, "c": 8.353}, "sites": [["Rb", "1a", 0, 0, 0], ["K", "1b", 0.5, 0.5, 0.2944], ["Mg", "2c", 0.5, 0, 0.6414], ["Sb", "1a", 0, 0, 0.4455], ["Sb", "1b", 0.5, 0.5, 0.8361]], "relaxed_in": "r²SCAN+rVV10", "starting_structure": "a calculated one from the Open Quantum Materials Database"}, "values": {"band_gap_eV": 1.76, "gap_type": "indirect", "valence_top_at": "Z", "conduction_bottom_at": "Γ", "least_direct_gap_eV": 1.8, "least_direct_gap_at": "Γ", "band_gap_with_spin_orbit_eV": 1.54, "least_direct_gap_with_spin_orbit_eV": 1.59}, "ground_state": {"method": "r²SCAN+rVV10", "program": "dft", "energy_above_hull_meV_per_atom": 3, "band_gap_eV": 1.6, "band_gap_with_spin_orbit_eV": 1.4, "magnetic_order": "none"}, "run_times": {"this_property": ["HSE06 single point with band energies, 2 runs (6 atoms): 11 s (18 k-points, bands at 1 k-point) and 25 s (75 k-points, bands at 4 k-points) on 16 vCPUs (Intel Xeon).", "HSE06+SOC single point with band energies (6 atoms, 18 k-points, bands at 1 k-point): 27 s on 16 vCPUs (Intel Xeon).", "Together these used 17 vCPU-minutes."]}}